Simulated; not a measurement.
{"subject": "A step of wet etching: the Si–O bond of Si(OSiH₃)(OH)₂–OSiH₃, attacked in water by HF, with 1 further water molecule", "context": "The cluster is a free molecule that stands for one site of SiO₂, with no lattice to hold it. The etchant is met in dilute HF. Clusters and etchants are crossed systematically, so this needn't be a workable etch, and one step's rate isn't a film's etch rate.", "cluster_smiles": "O[Si:1](O)(O[SiH3])[O:2][SiH3]", "etchant_smiles": "[FH:3]", "numbered_atoms": "1 is the centre, 2 leaves it, and 3 or an atom like it attacks. Protons on N, O, S and halogens are free to move, so the names are of the starting forms.", "total_charge": 0, "method": {"search": "A learned potential (OrbMol-v2), with a correction for the solvent that we fitted to DFT, searched at random for the complexes, intermediates and saddles, with protons passing directly or by way of the other molecules. It kept only paths on which the named etchant breaks the named bond, though a water may bind the centre too, and which leave the cluster's other bonds whole. So an attack by another of the molecules, on another bond or on a capping group may be faster. Most of that search ran on a quicker network that we taught to copy the potential, which then refined the lowest. All structures are closed shells, so no path by way of radicals, or of the solid's own electrons and holes, was searched.", "structures_and_vibrations": "B3LYP-D4 in PySCF, in a C-PCM continuum of water with SMD's radii (but at least 2 Å for metals), then converged the lowest candidates, followed each saddle downhill to both its ends by relaxations in short steps, and gave the vibrations, by differences of its forces. Its basis is def2-SVP on H to F, and def2-TZVP on heavier atoms without the main groups' f functions, with diffuse functions on N, chalcogens and halogens. Every structure, vibration and energy here is from DFT or beyond. ", "energies": "Final energies are single points by PySCF, in the def2-TZVPD basis with density fitting, in SMD's continuum of water at 25 °C, with SMD18's radii for Br and I and at least 2 Å for each metal. Elements past Kr have def2's scalar-relativistic core potentials, and there is no other relativity, no spin–orbit coupling and no counterpoise correction. The second continuum is C-PCM, with 1.2 times the van der Waals radii (1.32 Å for H, and at least 2.4 Å for metals) and no surface tensions. The values in a vacuum are on the same structures. There most ions with two or more negative charges don't bind their last electrons, which only the basis holds in. CCSD(T) is a composite estimate of its basis limit in a vacuum, with ωB97M-V's solvation energy added: Hartree–Fock in quadruple zeta, MP2's correlation extrapolated from triple and quadruple zeta (both by PySCF), and Psi4's DLPNO-CCSD(T) less its local MP2 in triple zeta, with its normal cut-offs, but for a tight one on pairs and looser ones on triples. The bases are jun-cc-pV(n+d)Z for H, B to F and Al to Cl, cc-pwCVnZ for the d block, and aug-cc-pwCVnZ less its highest diffuse shell for the heavier p block, with core potentials from Cu on. The d block's outer cores and the heavier p block's d shells are correlated, and other cores are frozen. On 14 small reactions of ours, the local approximation was 0.014 eV (0.6% of their mean size) from canonical CCSD(T) on average, and at most 0.04 eV (3%), and bound every complex a little too weakly.", "charges_and_bond_orders": "Charges, Wiberg's bond orders (both in intrinsic atomic orbitals) and frontier levels are ωB97M-V's in SMD. Atoms are numbered by their lines in that point's own structure, and angles are in degrees.", "free_energies": "A free energy adds to each method's energy the zero-point and thermal terms of a rigid rotor and harmonic oscillator, with Grimme's free-rotor entropy for soft modes, at 1 mol/L. Each state is the lowest arrangement that was found for it, with no symmetry number or entropy of conformers, so values are for one bond. Changes of conformer and of hydrogen bonds, the moves of protons away from an intermediate's centre or within the reactants' and products' complexes, and a metal's uptake of water are all taken to be fast.", "barriers_and_rates": "The barrier is the largest rise in free energy along the path, from the separate reactants, their complex, or any intermediate that is reached before that rise's top. B3LYP-D4, with estimated thermal terms, judges which minima off the path are so reached. But where such a minimum seemed deep enough to raise the barrier, and its way in lay within about 30 kJ/mol of that top, ωB97M-V at 25 °C settles it for all methods. Every method's barrier is along the path that is lowest by ωB97M-V, which needn't be its own lowest. Rates are Eyring's, with no tunnelling or recrossing. The continuum is that of pure water at 25 °C at every temperature, which is a rough stand-in for a hot or concentrated bath, and its own entropy is counted in the energy. Bringing molecules together costs a gas's entropy here, so a barrier from the separate reactants probably grows too fast with temperature, by roughly 15 kJ/mol in 100 K, and these rates give no reliable activation energy."}, "known_errors": "These calculations missed their check against measurements, in every method. On 31 measured rates of molecules in water, ωB97M-V's barriers are 13 kJ/mol (17%) off on average, which is over a hundredfold in rate. It orders 49 of 53 clearly different pairs of molecules' rates rightly, but its differences are about as far off as the measured ones are large. Against 19 etch rates of Si, Ge and their compounds, each taken as one site's barrier, it's 27 kJ/mol (30%) off, and orders only 16 of 21 clear pairs rightly, so it doesn't predict selectivities. Its 22 activation energies are 30 kJ/mol (51%) too low on average. No molecule tested an oxidation, fluoride's attack on Si, or any bond of Si or Ge but Si–O, and nothing tested HfO₂, ZrO₂, a low-k film or any III–V compound but AlN. For Si–O bonds, ωB97M-V's barriers are 13 kJ/mol (19%) too high on average for four methylsiloxanes with H₃O⁺ and OH⁻, but 30 (30%) too low against six etch rates of silica. In our own tests, three new searches in place of the one, with an earlier and less thorough way of following them up, moved 102 barriers by 4 kJ/mol (6%) on average, 13 of them by over 10, and by at most 26. Converging and vibrating the structures again in a triple-zeta basis on every atom moved 21 smaller cases' barriers by 1.2 kJ/mol (1.4%) on average, and by at most 4. The forces leave out the grid's response. Adding it, on a finer grid, moved 34 structures' free energies by 0.3 kJ/mol on average (0.4% of a typical barrier), and by at most 3.", "separate_reactants": {"about": "The zero of every level is the cluster alone at 1 mol/L, and the etchant together with its waters at 1 mol/L, each in the continuum.", "cluster": {"centre": "Si2", "centre's_charge": 1.96, "centre's_neighbours": [{"atoms": "Si2–O6", "group": "O(Si), which leaves", "length_ang": 1.619, "bond_order": 0.73, "charge": -1.02, "hydrogen_bonds_accepted": 0}, {"atoms": "Si2–O1", "group": "OH", "length_ang": 1.633, "bond_order": 0.76, "charge": -0.91, "hydrogen_bonds_accepted": 0, "angle_from_the_leaving_atom": 105}, {"atoms": "Si2–O3", "group": "OH", "length_ang": 1.636, "bond_order": 0.75, "charge": -0.91, "hydrogen_bonds_accepted": 0, "angle_from_the_leaving_atom": 112}, {"atoms": "Si2–O4", "group": "O(Si)", "length_ang": 1.619, "bond_order": 0.72, "charge": -1.02, "hydrogen_bonds_accepted": 0, "angle_from_the_leaving_atom": 111}], "highest_filled_eV": -11.099, "lowest_empty_eV": 0.637, "imaginary_modes_counted_as_real_per_cm": ["16i"]}, "etchant_with_its_waters": {"molecules": "HF + H₂O", "highest_filled_eV": -12.33}}, "mechanism": "associative: the centre takes a new group, and the bond breaks afterwards", "lowest_path_found": [{"point": "the reactants' complex", "molecules": "Si₃H₈O₄ + HF + H₂O", "free_energy_at_25_C_kJ_per_mol": {"ωB97M-V": 21.9, "PBE0-D3(BJ)": 17.7, "r²SCAN-D4": 15.3, "LC-ωPBE-D3(BJ)": 23.2, "CCSD(T)": 24.2, "ωB97M-V in C-PCM": 22.2}, "energy_without_thermal_terms_by_ωB97M-V_kJ_per_mol": -24.7, "centre": "Si2", "centre's_charge": 1.96, "centre's_neighbours": [{"atoms": "Si2–O6", "group": "O(Si), which leaves", "length_ang": 1.616, "bond_order": 0.73, "charge": -1.02, "hydrogen_bonds_accepted": 0}, {"atoms": "Si2–O1", "group": "OH", "length_ang": 1.623, "bond_order": 0.78, "charge": -0.92, "hydrogen_bonds_accepted": 0, "angle_from_the_leaving_atom": 107}, {"atoms": "Si2–O3", "group": "OH", "length_ang": 1.646, "bond_order": 0.71, "charge": -0.88, "hydrogen_bonds_accepted": 1, "angle_from_the_leaving_atom": 111}, {"atoms": "Si2–O4", "group": "O(Si)", "length_ang": 1.62, "bond_order": 0.73, "charge": -1.02, "hydrogen_bonds_accepted": 0, "angle_from_the_leaving_atom": 110}], "imaginary_modes_counted_as_real_per_cm": ["12i"]}, {"point": "saddle 1", "what": "Between the two ends of its descents, Si2–F8 forms, H18 moves from F8 to O9 and H20 moves from O9 to O3.", "unstable_mode_per_cm": "215i", "that_mode_mostly_changes": ["F8–H18", "Si2–F8", "O9–H18"], "free_energy_at_25_C_kJ_per_mol": {"ωB97M-V": 77.7, "PBE0-D3(BJ)": 82.7, "r²SCAN-D4": 70.0, "LC-ωPBE-D3(BJ)": 83.8, "CCSD(T)": 88.5, "ωB97M-V in C-PCM": 85.6}, "energy_without_thermal_terms_by_ωB97M-V_kJ_per_mol": 18.7, "centre": "Si2", "centre's_charge": 1.91, "centre's_neighbours": [{"atoms": "Si2–O6", "group": "O(Si), which leaves", "length_ang": 1.691, "bond_order": 0.63, "charge": -1.04, "hydrogen_bonds_accepted": 0}, {"atoms": "Si2–O1", "group": "OH", "length_ang": 1.656, "bond_order": 0.73, "charge": -0.91, "hydrogen_bonds_accepted": 0, "angle_from_the_leaving_atom": 98}, {"atoms": "Si2–O3", "group": "OH", "length_ang": 1.672, "bond_order": 0.69, "charge": -0.89, "hydrogen_bonds_accepted": 1, "angle_from_the_leaving_atom": 97}, {"atoms": "Si2–O4", "group": "O(Si)", "length_ang": 1.645, "bond_order": 0.69, "charge": -1.01, "hydrogen_bonds_accepted": 0, "angle_from_the_leaving_atom": 98}, {"atoms": "Si2–F8", "group": "F", "length_ang": 2.052, "bond_order": 0.26, "charge": -0.57, "hydrogen_bonds_accepted": 1, "angle_from_the_leaving_atom": 179}], "other_changing_bonds": [{"atoms": "F8–H18", "length_ang": 1.255, "bond_order": 0.31}, {"atoms": "O9–H18", "length_ang": 1.115, "bond_order": 0.51}]}, {"point": "intermediate 1", "what": "an adduct", "molecules": "Si₃H₉O₄F + H₂O", "free_energy_at_25_C_kJ_per_mol": {"ωB97M-V": 23.8, "PBE0-D3(BJ)": 30.5, "r²SCAN-D4": 21.5, "LC-ωPBE-D3(BJ)": 29.3, "CCSD(T)": 29.2, "ωB97M-V in C-PCM": 28.0}, "energy_without_thermal_terms_by_ωB97M-V_kJ_per_mol": -34.4, "centre": "Si2", "centre's_charge": 1.93, "centre's_neighbours": [{"atoms": "Si2–O6", "group": "O(Si), which leaves", "length_ang": 1.65, "bond_order": 0.69, "charge": -1.02, "hydrogen_bonds_accepted": 0}, {"atoms": "Si2–O1", "group": "OH₂", "length_ang": 1.932, "bond_order": 0.36, "charge": -0.7, "hydrogen_bonds_accepted": 0, "angle_from_the_leaving_atom": 88}, {"atoms": "Si2–O3", "group": "OH", "length_ang": 1.656, "bond_order": 0.74, "charge": -0.91, "hydrogen_bonds_accepted": 0, "angle_from_the_leaving_atom": 120}, {"atoms": "Si2–O4", "group": "O(Si)", "length_ang": 1.647, "bond_order": 0.69, "charge": -1.02, "hydrogen_bonds_accepted": 0, "angle_from_the_leaving_atom": 117}, {"atoms": "Si2–F8", "group": "F", "length_ang": 1.704, "bond_order": 0.51, "charge": -0.62, "hydrogen_bonds_accepted": 0, "angle_from_the_leaving_atom": 94}], "imaginary_modes_counted_as_real_per_cm": ["46i"]}, {"point": "saddle 2", "what": "Between the two ends of its descents, H18 moves from O9 to O6 and H19 moves from O3 to O9.", "unstable_mode_per_cm": "212i", "that_mode_mostly_changes": ["O3–H19", "O6–H18", "O9–H19"], "free_energy_at_25_C_kJ_per_mol": {"ωB97M-V": 68.2, "PBE0-D3(BJ)": 70.4, "r²SCAN-D4": 57.9, "LC-ωPBE-D3(BJ)": 71.4, "CCSD(T)": 77.3, "ωB97M-V in C-PCM": 75.8}, "energy_without_thermal_terms_by_ωB97M-V_kJ_per_mol": 5.5, "centre": "Si2", "centre's_charge": 1.91, "centre's_neighbours": [{"atoms": "Si2–O6", "group": "O(Si), which leaves", "length_ang": 1.755, "bond_order": 0.54, "charge": -1.02, "hydrogen_bonds_accepted": 1}, {"atoms": "Si2–O1", "group": "OH", "length_ang": 1.669, "bond_order": 0.72, "charge": -0.92, "hydrogen_bonds_accepted": 0, "angle_from_the_leaving_atom": 91}, {"atoms": "Si2–O3", "group": "OH", "length_ang": 1.72, "bond_order": 0.6, "charge": -0.8, "hydrogen_bonds_accepted": 1, "angle_from_the_leaving_atom": 88}, {"atoms": "Si2–O4", "group": "O(Si)", "length_ang": 1.665, "bond_order": 0.66, "charge": -1.01, "hydrogen_bonds_accepted": 0, "angle_from_the_leaving_atom": 91}, {"atoms": "Si2–F8", "group": "F", "length_ang": 1.737, "bond_order": 0.48, "charge": -0.64, "hydrogen_bonds_accepted": 0, "angle_from_the_leaving_atom": 175}], "other_changing_bonds": [{"atoms": "O3–H19", "length_ang": 1.327, "bond_order": 0.31}, {"atoms": "O6–H18", "length_ang": 1.717, "bond_order": 0.11}, {"atoms": "O9–H19", "length_ang": 1.114, "bond_order": 0.51}]}, {"point": "intermediate 2", "what": "an adduct", "molecules": "Si₃H₉O₄F + H₂O", "free_energy_at_25_C_kJ_per_mol": {"ωB97M-V": 39.6, "PBE0-D3(BJ)": 45.8, "r²SCAN-D4": 38.2, "LC-ωPBE-D3(BJ)": 44.2, "CCSD(T)": 45.1, "ωB97M-V in C-PCM": 43.5}, "energy_without_thermal_terms_by_ωB97M-V_kJ_per_mol": -20.0, "note": "It's the same molecule as intermediate 3, but for its conformer and any protons away from the centre, with a like group named as the one that leaves. So no saddle need be crossed between them.", "centre": "Si2", "centre's_charge": 1.93, "centre's_neighbours": [{"atoms": "Si2–O6", "group": "OH(Si), which leaves", "length_ang": 1.963, "bond_order": 0.34, "charge": -0.84, "hydrogen_bonds_accepted": 0}, {"atoms": "Si2–O1", "group": "OH", "length_ang": 1.655, "bond_order": 0.73, "charge": -0.91, "hydrogen_bonds_accepted": 0, "angle_from_the_leaving_atom": 89}, {"atoms": "Si2–O3", "group": "OH", "length_ang": 1.658, "bond_order": 0.73, "charge": -0.92, "hydrogen_bonds_accepted": 0, "angle_from_the_leaving_atom": 85}, {"atoms": "Si2–O4", "group": "O(Si)", "length_ang": 1.652, "bond_order": 0.66, "charge": -1.02, "hydrogen_bonds_accepted": 0, "angle_from_the_leaving_atom": 83}, {"atoms": "Si2–F8", "group": "F", "length_ang": 1.683, "bond_order": 0.53, "charge": -0.63, "hydrogen_bonds_accepted": 0, "angle_from_the_leaving_atom": 178}]}, {"point": "saddle 3", "what": "Between the two ends of its descents, Si2–O6 breaks.", "unstable_mode_per_cm": "146i", "that_mode_mostly_changes": ["Si2–O6"], "free_energy_at_25_C_kJ_per_mol": {"ωB97M-V": 35.6, "PBE0-D3(BJ)": 42.6, "r²SCAN-D4": 35.4, "LC-ωPBE-D3(BJ)": 42.6, "CCSD(T)": 41.1, "ωB97M-V in C-PCM": 37.5}, "energy_without_thermal_terms_by_ωB97M-V_kJ_per_mol": -16.7, "note": "By ωB97M-V, with the thermal terms, it lies under a neighbouring minimum, and so is no barrier from that side.", "centre": "Si2", "centre's_charge": 1.96, "centre's_neighbours": [{"atoms": "Si2–O6", "group": "OH(Si), which leaves", "length_ang": 2.269, "bond_order": 0.2, "charge": -0.87, "hydrogen_bonds_accepted": 0}, {"atoms": "Si2–O1", "group": "OH", "length_ang": 1.638, "bond_order": 0.76, "charge": -0.91, "hydrogen_bonds_accepted": 0, "angle_from_the_leaving_atom": 83}, {"atoms": "Si2–O3", "group": "OH", "length_ang": 1.643, "bond_order": 0.74, "charge": -0.91, "hydrogen_bonds_accepted": 0, "angle_from_the_leaving_atom": 81}, {"atoms": "Si2–O4", "group": "O(Si)", "length_ang": 1.63, "bond_order": 0.69, "charge": -1.02, "hydrogen_bonds_accepted": 0, "angle_from_the_leaving_atom": 80}, {"atoms": "Si2–F8", "group": "F", "length_ang": 1.648, "bond_order": 0.57, "charge": -0.61, "hydrogen_bonds_accepted": 0, "angle_from_the_leaving_atom": 179}]}, {"point": "the products' complex", "molecules": "Si₂H₅O₃F + SiH₄O + H₂O", "free_energy_at_25_C_kJ_per_mol": {"ωB97M-V": 11.9, "PBE0-D3(BJ)": 11.3, "r²SCAN-D4": 7.4, "LC-ωPBE-D3(BJ)": 17.3, "CCSD(T)": 12.6, "ωB97M-V in C-PCM": 13.6}, "energy_without_thermal_terms_by_ωB97M-V_kJ_per_mol": -42.2, "centre": "Si2", "centre's_charge": 2.01, "centre's_neighbours": [{"atoms": "Si2–O6", "group": "OH(Si), which leaves", "length_ang": 3.376, "bond_order": 0, "charge": -0.89, "hydrogen_bonds_accepted": 1}, {"atoms": "Si2–O1", "group": "OH", "length_ang": 1.622, "bond_order": 0.78, "charge": -0.93, "hydrogen_bonds_accepted": 0}, {"atoms": "Si2–O3", "group": "OH", "length_ang": 1.624, "bond_order": 0.77, "charge": -0.93, "hydrogen_bonds_accepted": 0}, {"atoms": "Si2–O4", "group": "O(Si)", "length_ang": 1.616, "bond_order": 0.73, "charge": -1.02, "hydrogen_bonds_accepted": 0}, {"atoms": "Si2–F8", "group": "F", "length_ang": 1.603, "bond_order": 0.63, "charge": -0.58, "hydrogen_bonds_accepted": 0}]}], "barrier": {"at_25_C_kJ_per_mol": {"ωB97M-V": 77.7, "PBE0-D3(BJ)": 82.7, "r²SCAN-D4": 70.0, "LC-ωPBE-D3(BJ)": 83.8, "CCSD(T)": 88.5, "ωB97M-V in C-PCM": 85.6}, "range_over_the_methods_kJ_per_mol": 18.5, "that_range_as_percent_of_ωB97M-V's_barrier": 24, "by_ωB97M-V_it_runs": "from the separate reactants to saddle 1", "its_parts_by_ωB97M-V_kJ_per_mol": {"energy_in_a_vacuum": 19.4, "the_continuum": -0.7, "zero_point_energy": 8.3, "thermal_enthalpy": -4.1, "minus_T_times_entropy": 54.7}, "the_same_rise_by_the_structures'_B3LYP-D4_kJ_per_mol": 93.5}, "rates": [{"celsius": 25, "barrier_by_ωB97M-V_kJ_per_mol": 77.7, "log10_of_the_rate_per_second_with_1_mol_per_L_of_etchant": {"ωB97M-V": -0.8, "PBE0-D3(BJ)": -1.7, "r²SCAN-D4": 0.5, "LC-ωPBE-D3(BJ)": -1.9, "CCSD(T)": -2.7, "ωB97M-V in C-PCM": -2.2}, "log10_of_the_dilute_rate_constant_from_the_separate_reactants_by_ωB97M-V_L_per_mol_s": -0.8}, {"celsius": 80, "barrier_by_ωB97M-V_kJ_per_mol": 87.6, "log10_of_the_rate_per_second_with_1_mol_per_L_of_etchant": {"ωB97M-V": -0.1, "PBE0-D3(BJ)": -0.8, "r²SCAN-D4": 1.0, "LC-ωPBE-D3(BJ)": -1.0, "CCSD(T)": -1.7, "ωB97M-V in C-PCM": -1.3}}], "another_path": {"mechanism": "associative: the centre takes a new group, and the bond breaks afterwards", "points": ["the reactants' complex", {"point": "saddle 4", "what": "Between the two ends of its descents, Si2–F8 forms, H18 moves from O9 to O4 and H19 moves from F8 to O9.", "unstable_mode_per_cm": "160i", "that_mode_mostly_changes": ["O4–H18", "F8–H19", "Si2–F8"], "free_energy_at_25_C_kJ_per_mol": {"ωB97M-V": 82.0, "PBE0-D3(BJ)": 86.8, "r²SCAN-D4": 75.4, "LC-ωPBE-D3(BJ)": 87.4, "CCSD(T)": 92.4, "ωB97M-V in C-PCM": 93.2}, "energy_without_thermal_terms_by_ωB97M-V_kJ_per_mol": 18.0, "centre": "Si2", "centre's_charge": 1.9, "centre's_neighbours": [{"atoms": "Si2–O6", "group": "O(Si), which leaves", "length_ang": 1.692, "bond_order": 0.59, "charge": -1.03, "hydrogen_bonds_accepted": 0}, {"atoms": "Si2–O1", "group": "OH", "length_ang": 1.657, "bond_order": 0.73, "charge": -0.91, "hydrogen_bonds_accepted": 0, "angle_from_the_leaving_atom": 95}, {"atoms": "Si2–O3", "group": "OH", "length_ang": 1.659, "bond_order": 0.73, "charge": -0.91, "hydrogen_bonds_accepted": 0, "angle_from_the_leaving_atom": 95}, {"atoms": "Si2–O4", "group": "O(Si)", "length_ang": 1.685, "bond_order": 0.64, "charge": -1.0, "hydrogen_bonds_accepted": 1, "angle_from_the_leaving_atom": 95}, {"atoms": "Si2–F8", "group": "F", "length_ang": 1.975, "bond_order": 0.32, "charge": -0.6, "hydrogen_bonds_accepted": 1, "angle_from_the_leaving_atom": 180}], "other_changing_bonds": [{"atoms": "O4–H18", "length_ang": 1.733, "bond_order": 0.1}, {"atoms": "F8–H19", "length_ang": 1.353, "bond_order": 0.24}, {"atoms": "O9–H19", "length_ang": 1.064, "bond_order": 0.57}]}, {"point": "intermediate 3", "what": "an adduct", "molecules": "Si₃H₉O₄F + H₂O", "free_energy_at_25_C_kJ_per_mol": {"ωB97M-V": 37.3, "PBE0-D3(BJ)": 43.5, "r²SCAN-D4": 36.0, "LC-ωPBE-D3(BJ)": 41.9, "CCSD(T)": 42.8, "ωB97M-V in C-PCM": 41.4}, "energy_without_thermal_terms_by_ωB97M-V_kJ_per_mol": -20.3, "note": "It's the same molecule as intermediate 2, but for its conformer and any protons away from the centre, with a like group named as the one that leaves. So no saddle need be crossed between them.", "centre": "Si2", "centre's_charge": 1.93, "centre's_neighbours": [{"atoms": "Si2–O6", "group": "O(Si), which leaves", "length_ang": 1.653, "bond_order": 0.66, "charge": -1.02, "hydrogen_bonds_accepted": 0}, {"atoms": "Si2–O1", "group": "OH", "length_ang": 1.655, "bond_order": 0.73, "charge": -0.91, "hydrogen_bonds_accepted": 0, "angle_from_the_leaving_atom": 119}, {"atoms": "Si2–O3", "group": "OH", "length_ang": 1.658, "bond_order": 0.73, "charge": -0.92, "hydrogen_bonds_accepted": 0, "angle_from_the_leaving_atom": 119}, {"atoms": "Si2–O4", "group": "OH(Si)", "length_ang": 1.96, "bond_order": 0.34, "charge": -0.84, "hydrogen_bonds_accepted": 0, "angle_from_the_leaving_atom": 83}, {"atoms": "Si2–F8", "group": "F", "length_ang": 1.683, "bond_order": 0.53, "charge": -0.63, "hydrogen_bonds_accepted": 0, "angle_from_the_leaving_atom": 95}]}, "intermediate 2", "saddle 3", "the products' complex"], "barrier_at_25_C_kJ_per_mol": {"ωB97M-V": 82.0, "PBE0-D3(BJ)": 86.8, "r²SCAN-D4": 75.4, "LC-ωPBE-D3(BJ)": 87.4, "CCSD(T)": 92.4, "ωB97M-V in C-PCM": 93.2}}, "net_reaction": {"about": "That bond's reaction with the neutral reagent, between separate molecules in the continuum with no explicit water, each at 1 mol/L but for water, which is pure. Against eight measured equilibria, ωB97M-V's net reactions are 28 kJ/mol (109%) too favourable for the four in which HF replaces a borate's OH, and 6 (47%) off on average for the rest. Against the NBS tables (Wagman et al., J. Phys. Chem. Ref. Data 11, Suppl. 2, 1982), ωB97M-V in SMD hydrates a lone HF 14 kJ/mol (43%) too weakly, and a water 4 kJ/mol (16%) too strongly, which by itself makes the side with HF too high.", "smiles": "F + O[Si](O)(O[SiH3])O[SiH3] >> O[SiH3] + O[Si](O)(F)O[SiH3]", "free_energy_at_25_C_kJ_per_mol": {"ωB97M-V": -26.8, "PBE0-D3(BJ)": -24.6, "r²SCAN-D4": -29.7, "LC-ωPBE-D3(BJ)": -23.0, "CCSD(T)": -25.6, "ωB97M-V in C-PCM": -24.1}, "energy_without_thermal_terms_by_ωB97M-V_kJ_per_mol": -21.8}, "other_saddles_or_held_points": {"about": "These are the structures' own B3LYP-D4 energies, with no thermal terms, above the reactants' complex. None is on the paths above.", "list": [{"between": ["intermediate 3", "intermediate 1"], "is_a_saddle": true, "energy_kJ_per_mol": 51.5, "changing_bonds_ang": ["O–H 1.33", "O–H 1.70", "O–H 1.11"]}, {"between": ["intermediate 3", "intermediate 2"], "is_a_saddle": true, "energy_kJ_per_mol": 59.3, "changing_bonds_ang": ["O–H 1.22", "O–H 1.20"]}, {"between": ["the reactants' complex", "intermediate 2"], "is_a_saddle": true, "energy_kJ_per_mol": 61.4, "changing_bonds_ang": ["Si–F 1.97", "O–H 1.72", "F–H 1.36", "O–H 1.06"]}, {"between": ["intermediate 2", "an adduct"], "is_a_saddle": true, "energy_kJ_per_mol": 71.3, "changing_bonds_ang": ["O–H 2.13"]}, {"between": ["the reactants' complex", "an adduct"], "is_a_saddle": true, "energy_kJ_per_mol": 72.0, "changing_bonds_ang": ["Si–F 1.97", "F–H 1.20", "O–H 1.15"]}]}, "starts_in_the_search": 11577, "series": ["Si–OSiH₃, with OH or OSiH₃ on the centre, in which what changes is the number of OSiH₃ groups on the centre", "Si(OSiH₃)–OSiH₃, with OH or F on the centre, in which what changes is the number of F groups on the centre", "Si(OSiH₃)(OH)₂–OSiH₃ with each etchant"], "structures_ang": {"the separate cluster": ["O -2.441 0.734 0.450", "Si -0.810 0.674 0.385", "O -0.113 2.071 0.872", "O -0.294 0.429 -1.129", "Si 0.935 0.482 -2.228", "O -0.396 -0.566 1.340", "Si 0.429 -1.984 1.510", "H -2.897 1.464 0.005", "H -0.295 2.407 1.763", "H 0.892 1.777 -2.947", "H 2.237 0.339 -1.533", "H 0.745 -0.633 -3.183", "H 1.373 -1.848 2.644", "H 1.174 -2.278 0.263", "H -0.540 -3.069 1.789"], "the reactants' complex": ["O -1.454 -0.377 0.696", "Si 0.108 -0.180 0.300", "O 0.629 1.197 1.037", "O 0.351 -0.033 -1.295", "Si 0.027 -0.449 -2.856", "O 0.906 -1.471 0.855", "Si 1.910 -2.753 0.596", "F -3.045 1.856 0.718", "O -1.214 3.144 1.631", "H -2.083 0.373 0.632", "H 1.512 1.539 0.830", "H -1.417 -0.262 -3.131", "H 0.829 0.431 -3.735", "H 0.399 -1.865 -3.084", "H 1.187 -4.000 0.934", "H 3.097 -2.607 1.471", "H 2.330 -2.781 -0.825", "H -2.313 2.440 1.126", "H -1.300 3.279 2.589", "H -0.458 2.518 1.512"], "saddle 1": ["O -0.563 2.156 0.453", "Si 0.075 0.705 -0.028", "O 1.610 0.298 0.497", "O -0.949 -0.528 -0.395", "Si -1.863 -1.660 0.378", "O 0.494 1.132 -1.609", "Si 0.142 0.539 -3.096", "F -0.399 0.220 1.909", "O 1.555 -0.568 2.947", "H -0.556 2.814 -0.258", "H 2.283 0.375 -0.195", "H -1.033 -2.538 1.235", "H -2.487 -2.484 -0.685", "H -2.937 -1.036 1.187", "H 0.880 1.352 -4.093", "H -1.311 0.630 -3.390", "H 0.565 -0.879 -3.232", "H 0.561 -0.209 2.594", "H 1.880 0.008 3.663", "H 2.054 -0.328 2.119"], "intermediate 1": ["O 0.659 -1.386 -1.352", "Si -0.013 0.387 -0.982", "O 0.095 0.587 -2.623", "O 1.299 0.528 0.005", "Si 1.839 1.620 1.115", "O -1.361 -0.309 -0.333", "Si -2.710 0.229 0.448", "F -0.549 1.981 -0.707", "O 0.979 -2.840 0.797", "H 0.788 -1.957 -0.527", "H -0.209 1.452 -2.934", "H 2.213 2.899 0.464", "H 0.804 1.877 2.146", "H 3.035 1.029 1.758", "H -3.495 -0.968 0.830", "H -3.530 1.089 -0.439", "H -2.345 0.986 1.670", "H 0.124 -1.906 -1.974", "H 0.475 -2.462 1.536", "H 1.901 -2.838 1.102"], "saddle 2": ["O 1.882 -1.186 -0.096", "Si 0.288 -0.733 -0.302", "O -0.325 -0.434 -1.882", "O -0.709 -0.593 1.025", "Si -1.606 -1.625 1.939", "O 0.719 0.967 -0.215", "Si 0.724 1.925 1.124", "F -0.192 -2.387 -0.522", "O 0.537 1.654 -2.693", "H 2.016 -2.145 -0.116", "H -0.601 -1.208 -2.396", "H -2.137 -0.839 3.079", "H -0.781 -2.739 2.467", "H -2.745 -2.181 1.168", "H 1.370 1.257 2.281", "H -0.641 2.357 1.516", "H 1.507 3.139 0.778", "H 0.787 1.777 -1.727", "H 0.047 0.669 -2.519", "H -0.139 2.323 -2.909"], "intermediate 2": ["O -0.389 1.407 -1.739", "Si -0.877 0.807 -0.276", "O -2.096 -0.314 -0.197", "O 0.088 1.047 1.044", "Si 0.222 2.097 2.307", "O 0.295 -0.741 -0.566", "Si 1.603 -1.156 0.422", "F -1.871 2.132 0.019", "O -0.458 -2.334 -2.436", "H 0.277 0.887 -2.210", "H -2.976 0.072 -0.073", "H 1.383 1.654 3.112", "H -1.002 2.068 3.143", "H 0.454 3.478 1.820", "H 2.159 -2.374 -0.211", "H 1.152 -1.470 1.792", "H 2.611 -0.079 0.409", "H 0.012 -1.394 -1.298", "H 0.282 -2.649 -2.980", "H -0.871 -3.139 -2.083"], "saddle 3": ["O -1.864 0.776 -1.050", "Si -1.321 0.015 0.295", "O -0.893 0.907 1.607", "O -0.534 -1.397 0.091", "Si -0.728 -3.034 0.160", "O 0.682 0.796 -0.430", "Si 1.986 -0.209 -0.702", "F -2.787 -0.539 0.805", "O 1.118 3.327 0.161", "H -1.176 1.170 -1.606", "H -1.557 0.938 2.313", "H 0.571 -3.644 -0.200", "H -1.115 -3.443 1.531", "H -1.772 -3.464 -0.800", "H 1.669 -1.125 -1.817", "H 3.132 0.657 -1.076", "H 2.339 -0.980 0.512", "H 0.852 1.762 -0.216", "H 0.798 3.931 -0.528", "H 0.600 3.558 0.950"], "the products' complex": ["O -1.529 1.623 1.657", "Si -1.385 0.018 1.845", "O -2.060 -0.863 0.659", "O 0.150 -0.411 2.108", "Si 1.560 -1.033 1.515", "O -0.404 -0.243 -1.375", "Si 0.533 -1.077 -2.460", "F -2.220 -0.323 3.169", "O -0.185 2.345 -0.621", "H -1.070 2.016 0.875", "H -1.577 -0.787 -0.203", "H 2.376 -1.469 2.671", "H 2.277 0.015 0.754", "H 1.272 -2.187 0.633", "H 0.303 -0.587 -3.842", "H 0.119 -2.493 -2.349", "H 1.974 -0.937 -2.134", "H 0.723 2.658 -0.472", "H -0.592 3.008 -1.203", "H -0.265 0.727 -1.226"], "saddle 4": ["O -2.002 -0.591 -1.060", "Si -0.458 -0.573 -0.459", "O 0.684 -1.690 -0.904", "O -0.190 0.321 0.944", "Si 0.438 1.865 1.026", "O 0.093 0.640 -1.503", "Si 1.160 0.821 -2.727", "F -1.105 -1.994 0.750", "O -0.988 -1.118 2.956", "H -2.592 -1.222 -0.622", "H 0.614 -2.547 -0.459", "H 0.495 2.168 2.477", "H 1.806 1.928 0.466", "H -0.443 2.848 0.359", "H 1.055 2.216 -3.222", "H 2.556 0.584 -2.276", "H 0.864 -0.108 -3.848", "H -0.579 -0.322 2.506", "H -1.099 -1.698 2.070", "H -0.307 -1.525 3.526"], "intermediate 3": ["O 1.028 -2.009 -0.086", "Si 0.455 -0.757 0.830", "O 1.503 0.360 1.465", "O 0.476 0.374 -0.771", "Si -0.889 1.115 -1.440", "O -1.164 -0.424 0.809", "Si -2.502 -0.801 1.696", "F 0.389 -1.707 2.218", "O 2.814 0.898 -1.701", "H 1.154 -1.827 -1.028", "H 1.810 0.145 2.358", "H -0.359 1.850 -2.612", "H -1.856 0.094 -1.885", "H -1.493 2.068 -0.488", "H -3.650 -0.125 1.050", "H -2.729 -2.266 1.705", "H -2.359 -0.314 3.090", "H 1.393 0.608 -1.155", "H 2.830 0.964 -2.670", "H 3.148 1.754 -1.386"]}, "run_times": ["search by a learned potential (OrbMol-v2) plus a model of solvation, 3 runs (11 to 20 atoms): 97 to 1,425 s each on 16 vCPUs (AMD EPYC).", "convergence of saddles, with the descents to their ends, by B3LYP-D4 in C-PCM water, in PySCF, 9 runs (20 atoms): 264 to 702 s each on 8 vCPUs (AMD EPYC, Intel Xeon).", "relaxation of the lowest candidates by B3LYP-D4 in C-PCM water, in PySCF, 5 runs (20 atoms): 166 to 275 s each on 8 vCPUs (AMD EPYC).", "vibrations by B3LYP-D4 in C-PCM water, in PySCF, 10 runs (15 to 20 atoms): 145 to 620 s each on 16 vCPUs (AMD EPYC, Intel Xeon).", "def2-TZVPD single points in PySCF, in four functionals in SMD water, and in ωB97M-V also in C-PCM and a vacuum, 17 runs (2 to 20 atoms): 11 to 640 s each on 4 vCPUs (AMD EPYC, Intel Xeon).", "relaxation of the lowest candidates by B3LYP-D4 in C-PCM water, in PySCF, 5 runs (2 to 15 atoms): 12 to 315 s each on 4 vCPUs (AMD EPYC, Intel Xeon).", "search by a learned potential (OrbMol-v2) plus a model of solvation, 3 runs (2 to 6 atoms): 11 to 243 s each on 4 vCPUs (AMD EPYC).", "vibrations by B3LYP-D4 in C-PCM water, in PySCF, 4 runs (2 to 11 atoms): 7 to 245 s each on 4 vCPUs (AMD EPYC)."]}